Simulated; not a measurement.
{"formula": "BaLaPt2Zn2", "space_group": "P-3m1", "property": "surface energy and work function", "of": {"face": "(1 0 -1 1)", "termination": "half a plane of Ba, with Zn at 0.21 Å beneath it as cut"}, "method": {"name": "r²SCAN on a slab", "program": "dft", "known_error": "In our r²SCAN tests, work functions were 0.2 eV too low on average and up to 0.7 (37 faces of 16 crystals), and five elements' mean surface energies within 21% of measurement; compounds' are untested."}, "notes": ["The surface stress is rough: in our test on one face of a metal, it went from 0.8 to 1.9 N/m with the mesh and the thickness.", "The cut leaves half of one plane on each side, and a face that ends in a whole plane can have very different values.", "The slab is bare and stoichiometric. A learned potential (PET-OMat) chose its cut and starting positions, from which r²SCAN relaxed it. A reconstruction may have been missed, and no other thickness was tried.", "The values leave out spin–orbit coupling."], "values": {"surface_energy_J_per_m2": 0.92, "work_function_eV": 2.85, "tensile_surface_stress_averaged_over_directions_N_per_m": 0.8, "outer_atoms_move_out_from_slab_middle_A": {"Ba": -0.17}}, "structure": {"cell": {"a": 4.461, "c": 8.465}, "sites": [["Ba", "1a", 0, 0, 0], ["La", "1b", 0, 0, 0.5], ["Pt", "2d", "1/3", "2/3", 0.2879], ["Zn", "2d", "1/3", "2/3", 0.7275]], "relaxed_in": "r²SCAN", "starting_structure": "a calculated one from the Alexandria database", "slab": {"atoms": 48, "thickness_A": 14.1, "surface_cell": {"a": 4.46, "b": 18.61, "gamma": 90.0}}}, "ground_state": {"method": "r²SCAN", "program": "dft", "energy_above_hull_meV_per_atom": 2, "magnetic_order": "none"}, "notes_on_the_results": {"notes": ["Relaxing forms new Pt–Zn bonds of 2.82 Å in place of severed ones.", "The cut breaks 9.6 La–Zn (3.22 Å), 7.2 Ba–Pt (3.55 Å), 7.2 Ba–Zn (3.46 Å), 4.8 La–Pt (3.14 Å) and 4.8 Pt–Zn (2.58 Å) bonds per nm², for the two new faces together.", "Another cut of this face gives 0.94 J/m², as the mean of its two sides."]}, "run_times": {"this_property": ["The learned potential PET-OMat, first guess at the structure, which DFT may not use (6 atoms): 8 s on 4 vCPUs (Intel Xeon).", "The learned potential PET-OMat, screening and relaxations of candidate slabs, 3 runs (at most 112 atoms): from 32 s (1 face) to 2.5 min (12 faces) on 16 vCPUs, summing to 4.0 min.", "r²SCAN relaxation in a fixed cell, 6 runs (cell with vacuum): from 26 s (12 atoms, 81 k-points, 5 steps) to 2.1 min (48 atoms, 18 k-points, 6 steps) on 16 vCPUs, summing to 7.3 min.", "r²SCAN single point, 4 runs: from 25 s (6 atoms, 1,352 k-points) to 2.0 min (6 atoms, 1,547 k-points) on 4 vCPUs (Intel Xeon), summing to 5.3 min.", "r²SCAN single point, 7 runs: from 33 s (12 atoms, 728 k-points) to 2.8 min (24 atoms, 78 k-points, cell with vacuum) on 16 vCPUs (Intel Xeon), summing to 8.4 min.", "Together these used 5.6 vCPU-hours.", "These runs were for 6 cuts of its faces together."]}}